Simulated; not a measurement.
{"formula": "Hf3IrSi3", "space_group": "C2/m", "property": "plasma frequency and Fermi velocity", "method": {"name": "r²SCAN", "program": "The DFT code and BoltzTraP2 26.3.1", "known_error": "In our tests on 28 metals, its plasma frequencies missed the measured ones by 13% in the median and were mostly too high, most of all in the magnets Fe and FeSn, at 1.7 and 2.6 times the measured."}, "notes": ["BoltzTraP2 interpolated the bands from 707 irreducible k-points. The sums over the Fermi surface are at 300 K, without spin–orbit coupling. The plasma frequency is Drude's, unscreened. All electrons are taken to have one mean free path λ, which isn't calculated. Correlations that make electrons heavier are left out."], "caution": "The crystal's structure or ground state is in some doubt; see the notes after the results.", "structure": {"cell": {"a": 10.009, "b": 3.908, "c": 12.693, "beta": 110.49}, "sites": [["Hf", "4i", 0.0142, 0, 0.3729], ["Hf", "4i", 0.1076, 0, 0.9205], ["Hf", "4i", 0.2433, 0, 0.2234], ["Ir", "4i", 0.263, 0, 0.592], ["Si", "4i", 0.3763, 0, 0.4506], ["Si", "4i", 0.3852, 0, 0.926], ["Si", "4i", 0.4688, 0, 0.7672]], "relaxed_in": "r²SCAN", "starting_structure": "a calculated one from the Alexandria database"}, "values": {"plasma_frequency_eV": 2.66, "rms_fermi_velocity_1e5_m_per_s": 3.24, "resistivity_times_mean_free_path_1e-16_ohm_m2": 25.5, "lowest_plasma_frequency_eV": 2.41, "highest_plasma_frequency_eV": 2.96, "resistivity_times_mean_free_path_along_best_axis_1e-16_ohm_m2": 22.7, "resistivity_times_mean_free_path_along_worst_axis_1e-16_ohm_m2": 27.9}, "ground_state": {"method": "r²SCAN", "program": "dft", "energy_above_hull_meV_per_atom": 44, "magnetic_order": "none"}, "notes_on_the_results": {"notes": ["The plasma frequency is 2.96 eV along a, 2.58 along b and 2.41 normal to the ab plane, with a root mean square of 2.66. On their own k-mesh, these sums have 0.43 states per eV and atom at the Fermi level.", "The resistivity times λ is 22.7 × 10⁻¹⁶ Ω m² at 10° from a, 26.5 along b and 27.9 at 10° from the normal to the ab plane, with a harmonic mean of 25.5.", "The remaining notes are on the crystal's structure and ground state.", "Another structure of this formula, one built by analogy with a form of Sc₃IrSi₃, in space group Pnma, lies 28 meV per atom below the crystal."]}, "run_times": {"this_property": ["r²SCAN single point with band energies, 5 runs (14 atoms, 225 k-points): from 10 s (bands at 111 k-points) to 74 s (bands at 707 k-points) on 16 vCPUs, summing to 3.9 min.", "BoltzTraP2, band interpolation and Boltzmann transport, 3 runs (14 atoms, 6 bands): from 2 s (111 irreducible k-points) to 5 s (707 irreducible k-points) on 4 vCPUs (AMD EPYC), summing to 10 s.", "Together these used 64 vCPU-minutes."]}}